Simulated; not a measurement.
{"formula": "La2CuAuAl6", "space_group": "P4mm", "property": "surface energy and work function", "of": {"face": "(1 0 0)", "terminations": ["LaCuAl3, with LaAuAl3 at 2.16 Å beneath it as cut", "LaAuAl3, with LaCuAl3 at 2.16 Å beneath it as cut"]}, "method": {"name": "r²SCAN on a slab", "program": "dft", "known_error": "In our r²SCAN tests, work functions were 0.2 eV too low on average and up to 0.7 (37 faces of 16 crystals), and five elements' mean surface energies within 21% of measurement; compounds' are untested."}, "notes": ["The surface stress is rough: in our test on one face of a metal, it went from 0.8 to 1.9 N/m with the mesh and the thickness.", "The cut breaks 17.1 La–Al (3.21 to 3.59 Å), 12.8 Al–Al (2.71 to 3.06 Å), 4.3 La–Au (3.41 Å), 4.3 La–Cu (3.39 Å), 2.1 Au–Al (2.56 Å) and 2.1 Cu–Al (2.48 Å) bonds per nm², for the two new faces together.", "The slab's two sides differ, so its energy and stress are their means, and any pair of numbers is in the order of the terminations.", "The slab is bare and stoichiometric. A learned potential (PET-OMat) chose its cut and starting positions, from which r²SCAN relaxed it, with its middle held. A reconstruction may have been missed, and no other thickness was tried.", "The values leave out spin–orbit coupling."], "values": {"mean_surface_energy_J_per_m2": 1.33, "work_function_eV": [3.96, 4.01], "mean_tensile_surface_stress_averaged_over_directions_N_per_m": 1.6, "outer_atoms_move_out_from_slab_middle_A": [{"La": -0.01, "Cu": -0.11, "Al": {"least": -0.04, "greatest": 0.12}}, {"La": -0.02, "Au": -0.04, "Al": {"least": -0.06, "greatest": 0.13}}]}, "structure": {"cell": {"a": 4.328, "c": 10.797}, "sites": [["La", "1a", 0, 0, 0], ["La", "1b", 0.5, 0.5, 0.4919], ["Cu", "1a", 0, 0, 0.3568], ["Au", "1b", 0.5, 0.5, 0.8604], ["Al", "1a", 0, 0, 0.5816], ["Al", "1b", 0.5, 0.5, 0.0936], ["Al", "2c", 0.5, 0, 0.2451], ["Al", "2c", 0.5, 0, 0.7344]], "relaxed_in": "r²SCAN", "starting_structure": "a calculated one from the Materials Project", "slab": {"atoms": 30, "thickness_A": 13.0, "surface_cell": {"a": 4.33, "b": 10.8, "gamma": 90.0}}}, "ground_state": {"method": "r²SCAN", "program": "dft", "energy_above_hull_meV_per_atom": 2, "magnetic_order": "none"}, "run_times": {"this_property": ["The learned potential PET-OMat, first guess at the structure, which DFT may not use (10 atoms): 8 s on 4 vCPUs (AMD EPYC).", "The learned potential PET-OMat, screening and relaxations of candidate slabs, 3 runs (at most 112 atoms): from 25 s (1 face) to 3.1 min (12 faces) on 16 vCPUs, summing to 4.0 min.", "r²SCAN relaxation in a fixed cell, 4 runs (cell with vacuum): from 19 s (10 atoms, 81 k-points, 4 steps) to 74 s (40 atoms, 18 k-points, 6 steps) on 16 vCPUs, summing to 2.5 min.", "r²SCAN single point, 5 runs: from 14 s (10 atoms, 1,183 k-points) to 78 s (30 atoms, 78 k-points, cell with vacuum) on 16 vCPUs, summing to 3.0 min.", "r²SCAN single point, 2 runs (10 atoms, 169 k-points, cell with vacuum): 42 s each on 4 vCPUs (Intel Xeon).", "Together these used 2.6 vCPU-hours.", "These runs were for 4 cuts of its faces together."]}}